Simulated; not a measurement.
{"formula": "CaYbPBr", "space_group": "R3m", "property": "band gap", "method": {"name": "HSE06, without phonons or spin–orbit coupling, but for the values that name the coupling", "program": "dft", "known_error": "In our tests on two compounds of divalent ytterbium, HSE06's gap without spin–orbit coupling was 0.3 and 0.85 eV narrower than the measured one."}, "notes": ["The change that spin–orbit coupling makes to the gap is from HSE06 made self-consistent with it.", "HSE06 puts ytterbium's filled 4f levels too high, so a gap that starts from them is too narrow, and far too narrow with the coupling.", "Coordinates of k are in the reciprocal axes of the conventional cell.", "The remaining notes are on the crystal's structure and ground state.", "r²SCAN binds trivalent Yb too weakly, by about 0.6 eV for each Yb atom beyond its usual error, and divalent YbCl₂ by 0.4, in our tests against measurement."], "caution": "The crystal's structure or ground state is in some doubt; see the notes after the results.", "structure": {"cell": {"a": 4.147, "c": 20.626}, "sites": [["Ca", "3a", 0, 0, 0], ["Yb", "3a", 0, 0, 0.4728], ["P", "3a", 0, 0, 0.7385], ["Br", "3a", 0, 0, 0.2354]], "relaxed_in": "r²SCAN+rVV10", "starting_structure": "a calculated one from the Open Quantum Materials Database"}, "values": {"band_gap_eV": 1.29, "gap_type": "indirect", "valence_top_at": "Γ", "conduction_bottom_at": "zone-boundary point k = (0, 0.5, 1)", "least_direct_gap_eV": 1.43, "least_direct_gap_at": "zone-boundary point k = (0, 0.5, 1)", "band_gap_with_spin_orbit_eV": 0.8, "least_direct_gap_with_spin_orbit_eV": 0.88}, "ground_state": {"method": "r²SCAN+rVV10", "program": "dft", "energy_above_hull_meV_per_atom": 16, "band_gap_eV": 0.0, "band_gap_with_spin_orbit_eV": 0.0, "magnetic_order": "none"}, "notes_on_the_results": {"notes": ["The structure was relaxed as a metal's, since r²SCAN+rVV10 leaves it no gap.", "The remaining notes are on the crystal's structure and ground state.", "r²SCAN puts ytterbium's filled 4f states too high, which often closes a gap. In that functional the crystal's electrons nearly fill whole bands, so the real one may well be a semiconductor."]}, "run_times": {"this_property": ["HSE06 single point with band energies (4 atoms, 196 k-points, bands at 2 k-points): 23 s on 16 vCPUs (AMD EPYC).", "r²SCAN+SOC single point with band energies (4 atoms, 256 k-points, with a search for the band edges over many further k-points): 4 s on 16 vCPUs (AMD EPYC).", "HSE06+SOC single point with band energies, 2 runs (4 atoms, 196 k-points): 2.5 min (bands at 5 k-points) and 4.0 min (bands at 2 k-points) on 16 vCPUs.", "r²SCAN single point, 2 runs (4 atoms): 4 s (108 k-points) and 15 s (2,048 k-points) on 4 vCPUs (AMD EPYC).", "r²SCAN single point with band energies (4 atoms, 500 k-points, bands at 213 k-points): 12 s on 4 vCPUs (AMD EPYC).", "Together these used 1.9 vCPU-hours."]}}